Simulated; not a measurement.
{"formula": "Sr2SiO4", "space_group": "P2_1/m", "property": "electric field gradients and quadrupole couplings", "method": {"name": "r²SCAN", "program": "dft", "known_error": "In our tests on 74 crystals, 83 quadrupole couplings of various elements lay typically 10% from the measured ones, and within 25% four times in five, though small ones can be far off."}, "notes": ["The gradients are for atoms at rest. Vzz is the tensor's principal value of largest size. A coupling is the size of eQVzz/h, for the isotope's tabulated quadrupole moment Q (Stone, IAEA, INDC(NDS)-0833, 2021). A site's number counts its element's sites in the structure's order.", "The remaining notes are on the crystal's structure and ground state.", "The gap in r²SCAN is typically 20 to 30% too narrow, by our tests."], "caution": "Some of these results are doubtful; see the notes after them.", "values": {"sites": {"Sr1": {"Vzz_1e21_V_per_m2": -8.06, "asymmetry": 0.42, "isotope": "87Sr", "quadrupole_coupling_size_MHz": 59.4, "highest_NQR_line_MHz": 9.77}, "Sr2": {"Vzz_1e21_V_per_m2": -4.48, "asymmetry": 0.3, "isotope": "87Sr", "quadrupole_coupling_size_MHz": 33.1, "highest_NQR_line_MHz": 5.47}, "Si": {"Vzz_1e21_V_per_m2": -0.53, "asymmetry": 0.89}, "O1": {"Vzz_1e21_V_per_m2": 3.97, "asymmetry": 0.75, "Vzz_axis": "towards a neighbouring Si", "isotope": "17O", "quadrupole_coupling_size_MHz": 2.46, "highest_NQR_line_MHz": 0.678}, "O2": {"Vzz_1e21_V_per_m2": 3.82, "asymmetry": 0.23, "Vzz_axis": "towards a neighbouring Si", "isotope": "17O", "quadrupole_coupling_size_MHz": 2.37, "highest_NQR_line_MHz": 0.703}, "O3": {"Vzz_1e21_V_per_m2": 3.13, "asymmetry": 0.38, "Vzz_axis": "at 14° to its shortest bond (to Si)", "isotope": "17O", "quadrupole_coupling_size_MHz": 1.94, "highest_NQR_line_MHz": 0.566}}}, "structure": {"cell": {"a": 5.542, "b": 5.695, "c": 6.951, "beta": 109.13}, "sites": [["Sr", "2e", 0.1879, 0.25, 0.027], ["Sr", "2e", 0.2982, 0.25, 0.5721], ["Si", "2e", 0.7625, 0.25, 0.2073], ["O", "2e", 0.5642, 0.25, 0.3374], ["O", "2e", 0.6141, 0.25, 0.9604], ["O", "4f", 0.0461, 0.5232, 0.7361]], "relaxed_in": "r²SCAN", "starting_structure": "a calculated one from the Alexandria database"}, "ground_state": {"method": "r²SCAN", "program": "dft", "energy_above_hull_meV_per_atom": 72, "magnetic_order": "none"}, "notes_on_the_results": {"notes": ["By Löwdin's projections, O1's p orbital along the axis of Vzz holds 1.63 electrons, and the two across it 1.74 each on average; O2's p orbital along the axis of Vzz holds 1.63 electrons, and the two across it 1.73 each on average; O3's p orbital along the axis of Vzz holds 1.64 electrons, and the two across it 1.72 each on average. These counts move charge from anions to cations, so they compare only between sites with like neighbours, and to about 0.03 electron. In our tests an imbalance of under 0.2 electron followed the gradient poorly.", "Where the asymmetry is near 1, Vzz's sign and axis say little.", "The remaining notes are on the crystal's structure and ground state.", "The crystal lies 72 meV per atom above another structure of this formula, one from the Materials Project in space group P2_1/c."]}, "run_times": {"this_property": ["r²SCAN single point with electric field gradients (14 atoms, 200 k-points): 14 s on 4 vCPUs (AMD EPYC).", "r²SCAN single point (14 atoms, 200 k-points): 21 s on 4 vCPUs (AMD EPYC).", "Together these used 2.3 vCPU-minutes."]}}